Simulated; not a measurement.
{"material": "In on ZnO(000-1)", "family": "contacts to zinc oxide and gallium oxide", "design": {"semiconductor": "ZnO", "face": "(000-1)", "contact": "In"}, "name": "In on ZnO(000-1)", "semiconductor": "ZnO", "semiconductor_face": "(000-1)", "contact": "In", "contact_structure": "body-centred tetragonal", "contact_space_group": "I4/mmm", "spin": "none, so any magnetic order is left out", "terminating_element": null, "segregated_element": null, "method": "Periodic cells of alternating semiconductor and contact, each with two interfaces and its own orientation of the contact, which takes the strain. The learned potential PET-MAD chose each cell's endings and arrangement. Our DFT code then relaxed all but the semiconductor's middle in r²SCAN (PAW, 480 eV). A barrier joins r²SCAN's Fermi level to the bulk's HSE06 band edges through the electrostatic potential in that middle, with spin–orbit coupling in the valence edge. It is the named face's, and the interface energy is the mean of that face's and the opposite one's. The interface energy is against the bulk semiconductor and the strained contact, whose strain energy is the learned potential's, at the chemical potentials given, which are in the middle of any range that is left free, and against the pure element for any added atoms. That with no reservoir has each cell at the potentials that favour it least, of those that the two crystals allow. A relaxation has settled once its forces are under 0.12 eV/Å and the next step promises under 0.03 eV, or once they are under 0.35 eV/Å and two steps have gained under 0.03 eV.", "check_against_measurements": {"summary": "This method failed its comparison with measurements on such contacts. Against published electron barriers of 28 contacts on ZnO and β-Ga₂O₃, it was 0.57 eV off (root mean square), and 0.28 eV too low on average. The difference between two contacts was 0.75 eV off, which is worse than the 0.25 eV of predicting none, as it makes barriers vary with the metal far more than measured ones do. Compounds and interface energies are unchecked. That comparison came before the search was made to favour stoichiometric faces, and a rerun of most of its cases was still worse than predicting none. The calculated gaps of ZnO and β-Ga₂O₃ are only 2.50 and 4.19 eV, against a measured 3.35 (as quoted in Allen's thesis, University of Canterbury, 2008) and 4.88 (as quoted by Mock et al., Physical Review B 96, 245205, 2017), so hole barriers are probably too low. So these values are this method's, and aren't known to be a real contact's.", "properties": {}}, "notes": ["on this polar face the barrier is rough, as the potential's slope in the semiconductor's middle is followed in a straight line to the face", "every interface is clean and at 0 K; the search lets the outer 3 to 4 Å of each crystal mix, which for a reactive metal can take up most or all of the contact, as that may be only 11 Å thick", "the search is short and can miss the lowest arrangement, and the barriers have no image lowering or band bending", "the k-mesh is shifted to leave out the zone's centre, so states at a band's very edge aren't sampled; a negative barrier means that the Fermi level lies in the band, and its size is rough", "VASP supplied the band edges' small steps from the k-mesh to the true extrema, and the spin–orbit shift", "in choosing the cells, any more or less O than a stoichiometric face has was priced at whichever end of the semiconductor's range of chemical potentials favours it least", "the search could add or remove outer atoms, so the element that meets the contact needn't be the one that usually ends this face"], "caution": "Some of these results are doubtful; see the notes after them.", "electron_barrier_eV": 0.13, "hole_barrier_eV": 2.37, "hse06_band_gap_eV": 2.5, "interface_energy_J_per_m2": 0.26, "interface_energy_with_no_reservoir_J_per_m2": 0.5, "values_are": "means over the cells", "cells_without_a_result": 0, "barrier_standard_error_eV": 0.19, "barrier_standard_error_is": "from the 0.27 eV by which such a contact's cells usually scatter", "chemical_potentials_against_the_elements_eV": {"Zn": -1.64, "O": -1.64, "In": 0.0}, "cells": [{"contact_face": "(101)", "contact_strains_percent": [-0.1, -5.9], "area_angstrom2": 63.6, "formula": "In35O63Zn63", "electron_barrier_eV": 0.1, "hole_barrier_eV": 2.4, "interface_energy_J_per_m2": 0.54, "rough_electron_barrier_at_the_opposite_face_eV": -0.13, "k_mesh": [4, 4, 1], "largest_force_eV_per_angstrom": 0.044, "relaxation_settled": true, "thickest_mixed_layer_angstrom": 0.0, "contact_atoms": 35, "contact_atoms_over_3.6_angstrom_from_the_semiconductors": 21, "structure_from_the_learned_potential": {"lattice_angstrom": [[6.478, 5.61, 0.0], [-8.097, 2.805, 0.0], [4.103, 0.483, 37.801]], "species": ["In", "In", "In", "In", "In", "In", "In", "In", "In", "In", "In", "In", "In", "In", "Zn", "Zn", "O", "O", "Zn", "O", "Zn", "O", "O", "Zn", "O", "Zn", "O", "Zn", "Zn", "O", "O", "O", "Zn", "O", "O", "Zn", "Zn", "Zn", "O", "O", "Zn", "Zn", "Zn", "Zn", "Zn", "Zn", "Zn", "Zn", "Zn", "O", "O", "O", "O", "O", "O", "O", "Zn", "Zn", "Zn", "Zn", "Zn", "Zn", "Zn", "O", "O", "O", "O", "O", "O", "O", "Zn", "Zn", "Zn", "Zn", "Zn", "Zn", "Zn", "O", "O", "O", "O", "O", "O", "O", "Zn", "Zn", "Zn", "Zn", "Zn", "Zn", "Zn", "O", "O", "O", "O", "O", "O", "O", "Zn", "Zn", "Zn", "Zn", "Zn", "Zn", "Zn", "O", "O", "O", "O", "O", "O", "O", "Zn", "Zn", "Zn", "Zn", "Zn", "Zn", "Zn", "O", "O", "O", "O", "O", "O", "O", "Zn", "Zn", "Zn", "Zn", "Zn", "Zn", "Zn", "O", "O", "O", "O", "O", "O", "O", "In", "In", "In", "In", "In", "In", "In", "In", "In", "In", "In", "In", "In", "In", "In", "In", "In", "In", "In", "In", "In"], "cartesian_positions_angstrom": [[-0.051, 7.462, -16.201], [2.473, 5.469, -16.14], [-3.518, 3.115, -16.088], [5.454, 6.652, -16.047], [2.02, 2.232, -16.097], [-0.507, 4.26, -16.1], [-3.058, 6.299, -16.065], [3.284, 7.5, -13.279], [-4.813, 4.706, -13.271], [0.073, 1.929, -13.275], [1.67, 4.723, -13.268], [0.04, 7.496, -13.2], [4.928, 4.728, -13.226], [-1.598, 4.698, -13.253], [6.486, 5.616, -10.763], [0.009, 5.631, -10.763], [3.241, 3.752, -10.118], [-3.245, 3.738, -10.116], [1.614, 2.824, -10.744], [-1.618, 6.551, -10.106], [-4.867, 2.813, -10.766], [-0.004, 3.764, -10.117], [-6.479, 3.759, -10.11], [-1.618, 2.82, -10.771], [1.634, 6.555, -10.112], [3.256, 5.627, -10.746], [-1.602, 0.954, -10.114], [-3.235, 5.61, -10.743], [-1.617, 6.551, -8.101], [-3.237, 5.614, -7.52], [1.62, 2.815, -7.521], [-4.858, 2.812, -7.515], [-0.0, 3.751, -8.107], [-1.617, 2.814, -7.518], [3.246, 5.617, -7.521], [-6.476, 3.748, -8.102], [-1.612, 0.944, -8.105], [1.624, 6.552, -8.103], [0.004, 5.619, -7.517], [-1.616, 8.421, -7.516], [-3.239, 3.742, -8.107], [3.241, 3.747, -8.104], [-4.858, 2.808, -5.516], [-3.239, 5.612, -5.52], [-1.618, 2.808, -5.518], [0.001, 5.613, -5.517], [0.001, 0.003, -5.516], [1.62, 2.809, -5.52], [3.24, 5.613, -5.519], [-6.477, 3.745, -4.918], [3.24, 3.744, -4.919], [-3.238, 3.744, -4.918], [-1.62, 6.547, -4.918], [-1.619, 0.939, -4.918], [0.001, 3.744, -4.918], [1.622, 6.548, -4.918], [-6.478, 3.74, -2.929], [3.239, 3.74, -2.929], [-3.239, 3.74, -2.929], [-1.619, 6.545, -2.929], [-1.619, 0.935, -2.929], [0.0, 3.74, -2.929], [1.619, 6.545, -2.929], [-4.858, 2.805, -2.296], [-3.239, 5.61, -2.296], [-1.619, 2.805, -2.296], [0.0, 5.61, -2.296], [0.0, 0.0, -2.296], [1.619, 2.805, -2.296], [3.239, 5.61, -2.296], [-4.858, 2.805, -0.316], [-3.239, 5.61, -0.316], [-1.619, 2.805, -0.316], [0.0, 5.61, -0.316], [0.0, 0.0, -0.316], [1.619, 2.805, -0.316], [3.239, 5.61, -0.316], [-6.478, 3.74, 0.316], [3.239, 3.74, 0.316], [-3.239, 3.74, 0.316], [-1.619, 6.545, 0.316], [-1.619, 0.935, 0.316], [0.0, 3.74, 0.316], [1.619, 6.545, 0.316], [-6.478, 3.74, 2.296], [3.239, 3.74, 2.296], [-3.239, 3.74, 2.296], [-1.619, 6.545, 2.296], [-1.619, 0.935, 2.296], [0.0, 3.74, 2.296], [1.619, 6.545, 2.296], [-4.858, 2.805, 2.929], [-3.239, 5.61, 2.929], [-1.619, 2.805, 2.929], [0.0, 5.61, 2.929], [0.0, 0.0, 2.929], [1.619, 2.805, 2.929], [3.239, 5.61, 2.929], [-4.86, 2.801, 4.898], [-3.241, 5.606, 4.898], [-1.622, 2.801, 4.898], [-0.002, 5.606, 4.898], [-0.002, -0.004, 4.898], [1.617, 2.801, 4.898], [3.237, 5.606, 4.898], [-6.479, 3.736, 5.541], [3.237, 3.736, 5.542], [-3.24, 3.737, 5.542], [-1.621, 6.541, 5.542], [-1.621, 0.932, 5.541], [-0.002, 3.736, 5.541], [1.618, 6.541, 5.542], [-6.48, 3.732, 7.505], [-1.622, 0.927, 7.505], [1.617, 6.537, 7.506], [3.236, 3.733, 7.506], [-3.242, 3.733, 7.506], [-1.621, 6.537, 7.506], [-0.003, 3.732, 7.506], [-1.622, 8.408, 8.155], [-4.861, 2.798, 8.154], [-3.241, 5.604, 8.153], [-1.622, 2.797, 8.154], [3.236, 5.603, 8.155], [-0.002, 5.602, 8.155], [1.617, 2.798, 8.153], [-4.862, 2.794, 10.114], [1.615, 2.796, 10.113], [-1.623, 8.402, 10.115], [-1.624, 2.791, 10.115], [-3.241, 5.601, 10.114], [-0.0, 5.597, 10.116], [3.235, 5.6, 10.116], [-3.244, 3.731, 10.761], [-1.619, 6.534, 10.766], [1.617, 6.536, 10.768], [3.234, 3.73, 10.764], [-0.006, 3.727, 10.766], [-1.622, 0.922, 10.77], [-6.482, 3.731, 10.768], [-6.479, 3.736, 12.989], [-3.238, 3.719, 12.991], [0.003, 3.727, 12.996], [-1.618, 6.542, 12.997], [3.246, 3.723, 12.995], [-1.616, 0.926, 13.002], [1.612, 6.532, 13.005], [-4.001, 1.886, 15.999], [-3.493, 5.064, 15.972], [2.101, 4.288, 15.998], [-0.566, 6.348, 16.038], [5.04, 5.588, 16.062], [-0.913, 3.167, 16.041], [-6.51, 3.911, 16.081], [0.122, 4.802, 18.834], [3.114, 6.02, 18.841], [-0.369, 1.619, 18.85], [2.647, 2.814, 18.898], [-2.443, 6.801, 18.861], [-5.925, 2.388, 18.846], [-2.934, 3.629, 18.843]]}, "structure_relaxed_in_r2scan": {"lattice_angstrom": [[6.478, 5.61, 0.0], [-8.097, 2.805, 0.0], [4.578, 0.279, 37.511]], "species": ["In", "In", "In", "In", "In", "In", "In", "In", "In", "In", "In", "In", "In", "In", "Zn", "Zn", "O", "O", "Zn", "O", "Zn", "O", "O", "Zn", "O", "Zn", "O", "Zn", "Zn", "O", "O", "O", "Zn", "O", "O", "Zn", "Zn", "Zn", "O", "O", "Zn", "Zn", "Zn", "Zn", "Zn", "Zn", "Zn", "Zn", "Zn", "O", "O", "O", "O", "O", "O", "O", "Zn", "Zn", "Zn", "Zn", "Zn", "Zn", "Zn", "O", "O", "O", "O", "O", "O", "O", "Zn", "Zn", "Zn", "Zn", "Zn", "Zn", "Zn", "O", "O", "O", "O", "O", "O", "O", "Zn", "Zn", "Zn", "Zn", "Zn", "Zn", "Zn", "O", "O", "O", "O", "O", "O", "O", "Zn", "Zn", "Zn", "Zn", "Zn", "Zn", "Zn", "O", "O", "O", "O", "O", "O", "O", "Zn", "Zn", "Zn", "Zn", "Zn", "Zn", "Zn", "O", "O", "O", "O", "O", "O", "O", "Zn", "Zn", "Zn", "Zn", "Zn", "Zn", "Zn", "O", "O", "O", "O", "O", "O", "O", "In", "In", "In", "In", "In", "In", "In", "In", "In", "In", "In", "In", "In", "In", "In", "In", "In", "In", "In", "In", "In"], "cartesian_positions_angstrom": [[-0.02, 7.442, -16.171], [2.515, 5.472, -16.073], [-3.43, 3.055, -16.036], [5.523, 6.617, -16.029], [2.126, 2.147, -16.077], [-0.382, 4.196, -15.989], [-3.001, 6.24, -15.99], [3.365, 7.551, -13.237], [-4.749, 4.783, -13.254], [0.165, 1.973, -13.326], [1.723, 4.771, -13.233], [0.129, 7.548, -13.208], [4.998, 4.776, -13.226], [-1.53, 4.754, -13.231], [6.458, 5.59, -10.804], [-0.011, 5.608, -10.804], [3.222, 3.736, -10.12], [-3.263, 3.72, -10.122], [1.593, 2.808, -10.78], [-1.639, 6.526, -10.116], [-4.881, 2.798, -10.815], [-0.025, 3.739, -10.123], [-6.503, 3.738, -10.132], [-1.635, 2.803, -10.819], [1.607, 6.539, -10.116], [3.232, 5.61, -10.772], [-1.623, 0.938, -10.125], [-3.26, 5.59, -10.78], [-1.627, 6.54, -8.133], [-3.248, 5.603, -7.514], [1.609, 2.802, -7.518], [-4.87, 2.804, -7.512], [-0.012, 3.74, -8.137], [-1.628, 2.803, -7.512], [3.235, 5.61, -7.516], [-6.487, 3.737, -8.144], [-1.622, 0.936, -8.138], [1.612, 6.544, -8.132], [-0.006, 5.607, -7.511], [-1.626, 8.411, -7.514], [-3.249, 3.732, -8.138], [3.231, 3.738, -8.131], [-4.862, 2.805, -5.532], [-3.242, 5.608, -5.532], [-1.623, 2.805, -5.531], [-0.002, 5.609, -5.53], [-0.002, -0.0, -5.533], [1.616, 2.804, -5.535], [3.237, 5.61, -5.533], [-6.481, 3.74, -4.908], [3.235, 3.74, -4.909], [-3.242, 3.739, -4.907], [-1.623, 6.544, -4.908], [-1.622, 0.934, -4.908], [-0.003, 3.739, -4.908], [1.618, 6.545, -4.908], [-6.478, 3.74, -2.929], [3.239, 3.74, -2.929], [-3.239, 3.74, -2.929], [-1.619, 6.545, -2.929], [-1.619, 0.935, -2.929], [0.0, 3.74, -2.929], [1.619, 6.545, -2.929], [-4.858, 2.805, -2.296], [-3.239, 5.61, -2.296], [-1.619, 2.805, -2.296], [0.0, 5.61, -2.296], [0.0, 0.0, -2.296], [1.619, 2.805, -2.296], [3.239, 5.61, -2.296], [-4.858, 2.805, -0.316], [-3.239, 5.61, -0.316], [-1.619, 2.805, -0.316], [0.0, 5.61, -0.316], [0.0, 0.0, -0.316], [1.619, 2.805, -0.316], [3.239, 5.61, -0.316], [-6.478, 3.74, 0.316], [3.239, 3.74, 0.316], [-3.239, 3.74, 0.316], [-1.619, 6.545, 0.316], [-1.619, 0.935, 0.316], [0.0, 3.74, 0.316], [1.619, 6.545, 0.316], [-6.478, 3.74, 2.296], [3.239, 3.74, 2.296], [-3.239, 3.74, 2.296], [-1.619, 6.545, 2.296], [-1.619, 0.935, 2.296], [0.0, 3.74, 2.296], [1.619, 6.545, 2.296], [-4.858, 2.805, 2.929], [-3.239, 5.61, 2.929], [-1.619, 2.805, 2.929], [0.0, 5.61, 2.929], [0.0, 0.0, 2.929], [1.619, 2.805, 2.929], [3.239, 5.61, 2.929], [-4.857, 2.803, 4.909], [-3.238, 5.608, 4.908], [-1.619, 2.803, 4.909], [0.001, 5.608, 4.909], [0.0, -0.002, 4.909], [1.62, 2.803, 4.909], [3.24, 5.608, 4.909], [-6.477, 3.738, 5.537], [3.24, 3.738, 5.538], [-3.238, 3.738, 5.539], [-1.619, 6.542, 5.538], [-1.619, 0.933, 5.538], [0.0, 3.738, 5.538], [1.62, 6.543, 5.538], [-6.476, 3.735, 7.516], [-1.618, 0.93, 7.518], [1.622, 6.541, 7.517], [3.242, 3.735, 7.518], [-3.237, 3.736, 7.518], [-1.617, 6.539, 7.517], [-0.0, 3.735, 7.518], [-1.617, 8.409, 8.147], [-4.856, 2.801, 8.148], [-3.236, 5.606, 8.15], [-1.619, 2.799, 8.149], [3.241, 5.605, 8.148], [0.003, 5.606, 8.147], [1.621, 2.8, 8.144], [-4.852, 2.803, 10.125], [1.621, 2.801, 10.12], [-1.615, 8.406, 10.122], [-1.622, 2.796, 10.128], [-3.232, 5.606, 10.128], [0.01, 5.606, 10.124], [3.242, 5.603, 10.125], [-3.236, 3.738, 10.765], [-1.609, 6.538, 10.764], [1.627, 6.544, 10.762], [3.24, 3.732, 10.758], [0.0, 3.734, 10.753], [-1.614, 0.923, 10.76], [-6.475, 3.736, 10.756], [-6.474, 3.755, 12.996], [-3.226, 3.703, 13.024], [-0.01, 3.729, 13.001], [-1.611, 6.504, 13.013], [3.247, 3.729, 13.012], [-1.588, 0.897, 13.012], [1.647, 6.544, 13.019], [-4.188, 1.871, 16.022], [-3.718, 5.12, 15.882], [1.846, 4.287, 15.869], [-0.763, 6.371, 15.999], [4.856, 5.564, 16.076], [-1.147, 3.148, 15.911], [-6.672, 3.898, 16.075], [0.231, 4.797, 18.66], [3.184, 6.036, 18.778], [-0.289, 1.661, 18.717], [2.768, 2.851, 18.759], [-2.324, 6.814, 18.788], [-5.83, 2.429, 18.808], [-2.841, 3.662, 18.678]]}}, {"contact_face": "(101)", "contact_strains_percent": [-0.1, -5.9], "area_angstrom2": 27.3, "formula": "In16O27Zn26", "electron_barrier_eV": 0.16, "hole_barrier_eV": 2.33, "interface_energy_J_per_m2": -0.02, "rough_electron_barrier_at_the_opposite_face_eV": -0.21, "k_mesh": [6, 6, 1], "largest_force_eV_per_angstrom": 0.077, "relaxation_settled": true, "thickest_mixed_layer_angstrom": 0.0, "contact_atoms": 16, "contact_atoms_over_3.6_angstrom_from_the_semiconductors": 10, "structure_from_the_learned_potential": {"lattice_angstrom": [[4.858, 2.805, 0.0], [-4.858, 2.805, 0.0], [0.004, 3.35, 38.261]], "species": ["In", "In", "In", "In", "In", "In", "In", "O", "O", "O", "Zn", "Zn", "Zn", "Zn", "O", "O", "O", "Zn", "Zn", "Zn", "Zn", "O", "O", "O", "Zn", "Zn", "Zn", "O", "O", "O", "Zn", "Zn", "Zn", "O", "O", "O", "Zn", "Zn", "Zn", "O", "O", "O", "Zn", "Zn", "Zn", "O", "O", "O", "Zn", "Zn", "Zn", "O", "O", "O", "Zn", "Zn", "Zn", "O", "O", "O", "In", "In", "In", "In", "In", "In", "In", "In", "In"], "cartesian_positions_angstrom": [[3.268, 2.261, -16.594], [0.034, 2.201, -16.238], [-3.219, 2.2, -16.244], [-1.608, 3.818, -13.826], [1.607, 3.71, -13.467], [0.038, 0.905, -13.46], [-1.614, 2.776, -11.151], [1.61, 0.97, -10.12], [-1.616, 0.905, -10.089], [0.015, 3.776, -10.118], [-4.85, 2.821, -10.797], [1.616, 2.821, -10.795], [-1.617, 0.944, -8.086], [-0.004, 3.747, -8.11], [1.616, 2.812, -7.52], [0.008, 0.008, -7.52], [-1.616, 2.815, -7.514], [1.629, 0.942, -8.111], [-1.618, 2.809, -5.513], [0.004, 0.003, -5.518], [1.618, 2.807, -5.519], [1.622, 0.94, -4.918], [-1.619, 0.936, -4.921], [0.002, 3.745, -4.918], [1.619, 0.935, -2.929], [-1.619, 0.935, -2.929], [0.0, 3.74, -2.929], [-1.619, 2.805, -2.296], [0.0, 0.0, -2.296], [1.619, 2.805, -2.296], [-1.619, 2.805, -0.316], [0.0, 0.0, -0.316], [1.619, 2.805, -0.316], [1.619, 0.935, 0.316], [-1.619, 0.935, 0.316], [0.0, 3.74, 0.316], [1.619, 0.935, 2.296], [-1.619, 0.935, 2.296], [0.0, 3.74, 2.296], [-1.619, 2.805, 2.929], [0.0, 0.0, 2.929], [1.619, 2.805, 2.929], [-1.621, 2.801, 4.898], [-0.001, -0.004, 4.898], [1.618, 2.801, 4.898], [1.618, 0.932, 5.542], [-1.62, 0.931, 5.542], [-0.001, 3.736, 5.542], [3.237, 3.732, 7.506], [-3.241, 3.732, 7.506], [-0.002, 3.732, 7.506], [-0.002, 5.602, 8.153], [-1.621, 2.797, 8.153], [1.618, 2.798, 8.153], [-1.621, 2.792, 10.113], [-0.002, 5.598, 10.114], [1.618, 2.793, 10.114], [-0.002, 3.728, 10.763], [3.236, 3.729, 10.764], [-3.241, 3.728, 10.763], [-3.239, 3.722, 12.982], [-0.004, 3.722, 12.982], [3.237, 3.726, 12.986], [1.607, 0.962, 16.071], [3.255, 3.728, 16.096], [0.043, 3.767, 16.066], [-1.595, 2.921, 18.669], [4.885, 2.923, 18.95], [1.643, 2.923, 18.943]]}, "structure_relaxed_in_r2scan": {"lattice_angstrom": [[4.858, 2.805, 0.0], [-4.858, 2.805, 0.0], [0.003, 3.395, 38.35]], "species": ["In", "In", "In", "In", "In", "In", "In", "O", "O", "O", "Zn", "Zn", "Zn", "Zn", "O", "O", "O", "Zn", "Zn", "Zn", "Zn", "O", "O", "O", "Zn", "Zn", "Zn", "O", "O", "O", "Zn", "Zn", "Zn", "O", "O", "O", "Zn", "Zn", "Zn", "O", "O", "O", "Zn", "Zn", "Zn", "O", "O", "O", "Zn", "Zn", "Zn", "O", "O", "O", "Zn", "Zn", "Zn", "O", "O", "O", "In", "In", "In", "In", "In", "In", "In", "In", "In"], "cartesian_positions_angstrom": [[3.26, 2.297, -16.604], [0.036, 2.213, -16.297], [-3.235, 2.213, -16.301], [-1.608, 3.582, -13.908], [1.614, 3.487, -13.501], [0.027, 0.681, -13.501], [-1.615, 2.86, -11.137], [1.613, 1.021, -10.101], [-1.615, 0.975, -10.091], [0.016, 3.826, -10.102], [-4.847, 2.877, -10.807], [1.618, 2.877, -10.808], [-1.616, 0.968, -8.108], [-0.002, 3.771, -8.117], [1.619, 2.837, -7.505], [0.006, 0.032, -7.505], [-1.616, 2.837, -7.501], [1.627, 0.966, -8.116], [-1.618, 2.817, -5.519], [0.002, 0.012, -5.523], [1.62, 2.817, -5.523], [1.62, 0.948, -4.908], [-1.618, 0.946, -4.909], [0.002, 3.752, -4.908], [1.619, 0.935, -2.929], [-1.619, 0.935, -2.929], [0.0, 3.74, -2.929], [-1.619, 2.805, -2.296], [0.0, 0.0, -2.296], [1.619, 2.805, -2.296], [-1.619, 2.805, -0.316], [0.0, 0.0, -0.316], [1.619, 2.805, -0.316], [1.619, 0.935, 0.316], [-1.619, 0.935, 0.316], [0.0, 3.74, 0.316], [1.619, 0.935, 2.296], [-1.619, 0.935, 2.296], [0.0, 3.74, 2.296], [-1.619, 2.805, 2.929], [0.0, 0.0, 2.929], [1.619, 2.805, 2.929], [-1.62, 2.802, 4.906], [-0.001, -0.003, 4.906], [1.619, 2.802, 4.906], [1.619, 0.932, 5.534], [-1.62, 0.932, 5.533], [-0.001, 3.737, 5.534], [3.238, 3.735, 7.51], [-3.24, 3.735, 7.511], [-0.001, 3.735, 7.511], [-0.001, 5.605, 8.138], [-1.62, 2.799, 8.138], [1.619, 2.8, 8.138], [-1.62, 2.798, 10.113], [-0.002, 5.604, 10.113], [1.619, 2.8, 10.113], [-0.001, 3.734, 10.74], [3.238, 3.734, 10.745], [-3.24, 3.734, 10.74], [-3.236, 3.729, 12.986], [-0.004, 3.729, 12.986], [3.238, 3.731, 12.994], [1.62, 0.979, 16.099], [3.253, 3.76, 16.095], [0.028, 3.785, 16.098], [-1.596, 2.863, 18.732], [4.881, 2.869, 18.892], [1.642, 2.869, 18.89]]}}], "notes_on_the_results": {"notes": ["at electron barriers under 0.37 eV the Fermi level is inside r²SCAN's own conduction band, whose electrons may hold the barrier up", "a negative interface energy may mean that the two crystals gain by reacting, or may come from where a free chemical potential was put in its range. The barrier is that of the arrangements found, and another search could give a different one", "the search could add or remove atoms at the chemical potentials given, as if from a reservoir, and the interface energy includes what that gained; had the two crystals been their only source, with pure elements left over, the same cells would give 0.50 J/m², or less if those elements reacted in turn", "the learned potential has this contact's own cell up to 4% from r²SCAN's, so its choice of cells, and the strain energy that the interface energy rests on, are less sure"]}, "run_times": ["structure search with the learned potential PET-MAD, 2 runs (69 to 161 atoms): 476 to 574 s each on 16 vCPUs (AMD EPYC).", "r²SCAN relaxation in our DFT code, 2 runs (69 to 161 atoms): 108 to 198 s each on 16 vCPUs (AMD EPYC).", "r²SCAN single point in our DFT code (161 atoms): 877 s on 16 vCPUs (AMD EPYC).", "r²SCAN single point in our DFT code (69 atoms): 139 s on 16 vCPUs (AMD EPYC)."]}